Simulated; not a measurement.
{"material": "amorphous Si₁O₀.₈N₀.₈ on 3C-SiC", "family": "amorphous insulators on silicon, germanium and other cubic channels", "design": {"channel": "3C-SiC", "host": "Si", "guest": null, "share": 0.2, "nitrogen": 0.5}, "what": "one periodic stack of amorphous Si₁O₀.₈N₀.₈ and 3C-SiC(001), with two interfaces", "formula": "C60N40O40Si110", "method": "A stack is periodic, with two abrupt interfaces on 3C-SiC(001), and has no native oxide, interlayer, hydrogen or fixed charge. Both of the channel's faces end in Si. The insulator has just enough extra anions to take the electrons of the faces' cut bonds. The insulator was melted and quenched between the faces by the learned potential PET-MAD, with every mass set to 25 u, under restraints that keep the channel whole, its back bonds free of anions, the anions apart and the film unpolarised. Then r²SCAN relaxed it for up to about eight steps at one k-point, with the channel's inner planes held, and lined up the two sides by the potentials at their atoms. The insulator's edges are medians over 5 cells of the glass alone, which PET-MAD quenched and r²SCAN relaxed. They are from PBE0 with 1/ε∞ of exact exchange, in one snapshot of PET-MAD's zero-point and 300 K vibrations. The channel's edges are HSE06's at r²SCAN's lattice, with the valence edge raised as spin–orbit coupling raises r²SCAN's. The code is our DFT code, but for the channel's lattice and spin–orbit shift and the glass's ε∞, which are VASP's.", "check_against_measurements": {"summary": "This method failed its check, against internal photoemission from one group on 12 channels and photoemission from seven groups on silicon. Between channels, a change in the insulator's conduction edge over the channel's valence edge was 0.68 eV off (root mean square), where 0.5 was allowed and predicting no change gives 0.70. A change of insulator was 0.69 eV off for electrons, against 0.64, and 0.87 for holes, against 0.92. Without silica, both were about twice as far off as predicting no change. Against internal photoemission, the conduction edges of insulators other than silica lay 0.5 eV too low on silicon, on average, and 0.5 eV too high on germanium. Barriers for holes were 0.7 eV too high on average, and Al₂O₃'s and HfO₂'s on silicon 0.9 to 2.3 eV too high. Nine of the alloy channels weren't compared, SiGe among them. The channel's gap, which the barrier for electrons subtracts, is unchecked, as are the density, the permittivity and the bonds.", "properties": {}}, "caveats": ["The potential feels no long-range field, and it sets where the ions near the interface end up, and so the interface's dipole. Melting eight pairs again in r²SCAN moved their mean barriers by up to 0.7 eV, and the standard errors leave that out.", "A stack has a gap if r²SCAN gives it over 0.3 eV at its one k-point. The others are averaged in, and the mean is unsound if they are the majority.", "By our own rule, a cell is partly crystallised if its cations' strongest Bragg peak is over half a perfect crystal's. Glassy ones have 0.15 to 0.4 of it, and some lie between.", "The hybrid's gaps of these glasses can miss those of real films by about 2 eV either way. Silica's is 9.9 eV against a measured 8.9 (Afanas'ev and Stesmans, 2000)."], "against_photoemission": "This very pair wasn't compared. In the check's SiO₂ on 3C-SiC, the insulator's conduction edge over the channel's valence edge is within 0.1 eV of one group's measured value, and the barrier for holes is 1.09 eV above what follows from that group's gap of the insulator. Nitrogen moves the valence edge, and this design may miss by another amount.", "this_stack": {"electron_barrier_ev": 4.064, "hole_barrier_ev": 0.143, "r2scan_gap_at_one_k_point_ev": 0.534}, "mean_of_all_stacks": {"electron_barrier_ev": 3.466, "hole_barrier_ev": 0.74, "percent_with_a_gap": 80.0}, "partly_crystallised": false, "strongest_bragg_peak_of_the_cations": 0.27, "mean_atom_of_the_channel_faces": {"bonds_to_insulator_anions": 2.0, "bonds_to_insulator_cations": 0.0, "bonds_along_the_face": 0.0, "share_with_under_four_bonds": 0.0}, "largest_force_left_ev_angstrom": 0.081, "quench_ps": 13.8, "structure_from_learned_potential": {"lattice_angstrom": [[8.708, 4.354, 0.0], [-4.354, 8.708, 0.0], [0.0, 0.0, 30.407]], "sites_fractional": [["Si", 0.9778, 0.0022, 0.4264], ["Si", 0.2734, 0.0817, 0.4336], ["Si", 0.2019, 0.4047, 0.4326], ["Si", 0.5009, 0.5025, 0.4301], ["Si", 0.3975, 0.8051, 0.4302], ["Si", 0.6919, 0.9001, 0.4271], ["Si", 0.6294, 0.2059, 0.4277], ["Si", 0.9155, 0.3124, 0.4241], ["Si", 0.8001, 0.6037, 0.4313], ["Si", 0.1016, 0.709, 0.4347], ["C", 0.2507, 0.2476, 0.3983], ["C", 0.3431, 0.9498, 0.3934], ["C", 0.448, 0.6519, 0.3953], ["C", 0.5513, 0.3493, 0.396], ["C", 0.6473, 0.052, 0.392], ["C", 0.7502, 0.7505, 0.3944], ["C", 0.853, 0.4605, 0.3926], ["C", 0.9482, 0.1546, 0.3905], ["C", 0.044, 0.8496, 0.3949], ["C", 0.1524, 0.5564, 0.3969], ["Si", 0.1027, 0.1999, 0.3578], ["Si", 0.1958, 0.8987, 0.3578], ["Si", 0.2997, 0.6013, 0.3587], ["Si", 0.3994, 0.2975, 0.3597], ["Si", 0.4946, 0.0016, 0.3578], ["Si", 0.5988, 0.7001, 0.3583], ["Si", 0.7021, 0.4025, 0.3578], ["Si", 0.7989, 0.1008, 0.356], ["Si", 0.8989, 0.7984, 0.3578], ["Si", 0.0044, 0.5053, 0.3581], ["C", 0.15, 0.05, 0.3222], ["C", 0.45, 0.15, 0.3222], ["C", 0.35, 0.45, 0.3222], ["C", 0.65, 0.55, 0.3222], ["C", 0.55, 0.85, 0.3222], ["C", 0.85, 0.95, 0.3222], ["C", 0.75, 0.25, 0.3222], ["C", 0.05, 0.35, 0.3222], ["C", 0.95, 0.65, 0.3222], ["C", 0.25, 0.75, 0.3222], ["Si", 0.0, 0.0, 0.2864], ["Si", 0.3, 0.1, 0.2864], ["Si", 0.2, 0.4, 0.2864], ["Si", 0.5, 0.5, 0.2864], ["Si", 0.4, 0.8, 0.2864], ["Si", 0.7, 0.9, 0.2864], ["Si", 0.6, 0.2, 0.2864], ["Si", 0.9, 0.3, 0.2864], ["Si", 0.8, 0.6, 0.2864], ["Si", 0.1, 0.7, 0.2864], ["C", 0.25, 0.25, 0.2506], ["C", 0.35, 0.95, 0.2506], ["C", 0.45, 0.65, 0.2506], ["C", 0.55, 0.35, 0.2506], ["C", 0.65, 0.05, 0.2506], ["C", 0.75, 0.75, 0.2506], ["C", 0.85, 0.45, 0.2506], ["C", 0.95, 0.15, 0.2506], ["C", 0.05, 0.85, 0.2506], ["C", 0.15, 0.55, 0.2506], ["Si", 0.1, 0.2, 0.2148], ["Si", 0.2, 0.9, 0.2148], ["Si", 0.3, 0.6, 0.2148], ["Si", 0.4, 0.3, 0.2148], ["Si", 0.5, 1.0, 0.2148], ["Si", 0.6, 0.7, 0.2148], ["Si", 0.7, 0.4, 0.2148], ["Si", 0.8, 0.1, 0.2148], ["Si", 0.9, 0.8, 0.2148], ["Si", 1.0, 0.5, 0.2148], ["C", 0.15, 0.05, 0.179], ["C", 0.45, 0.15, 0.179], ["C", 0.35, 0.45, 0.179], ["C", 0.65, 0.55, 0.179], ["C", 0.55, 0.85, 0.179], ["C", 0.85, 0.95, 0.179], ["C", 0.75, 0.25, 0.179], ["C", 0.05, 0.35, 0.179], ["C", 0.95, 0.65, 0.179], ["C", 0.25, 0.75, 0.179], ["Si", 0.0, 0.0, 0.1432], ["Si", 0.3, 0.1, 0.1432], ["Si", 0.2, 0.4, 0.1432], ["Si", 0.5, 0.5, 0.1432], ["Si", 0.4, 0.8, 0.1432], ["Si", 0.7, 0.9, 0.1432], ["Si", 0.6, 0.2, 0.1432], ["Si", 0.9, 0.3, 0.1432], ["Si", 0.8, 0.6, 0.1432], ["Si", 0.1, 0.7, 0.1432], ["C", 0.25, 0.25, 0.1074], ["C", 0.35, 0.95, 0.1074], ["C", 0.45, 0.65, 0.1074], ["C", 0.55, 0.35, 0.1074], ["C", 0.65, 0.05, 0.1074], ["C", 0.75, 0.75, 0.1074], ["C", 0.85, 0.45, 0.1074], ["C", 0.95, 0.15, 0.1074], ["C", 0.05, 0.85, 0.1074], ["C", 0.15, 0.55, 0.1074], ["Si", 0.0966, 0.1935, 0.0702], ["Si", 0.2007, 0.8965, 0.072], ["Si", 0.301, 0.5968, 0.072], ["Si", 0.4001, 0.2992, 0.0715], ["Si", 0.4997, 0.0016, 0.0721], ["Si", 0.5987, 0.7023, 0.0726], ["Si", 0.6981, 0.4034, 0.0725], ["Si", 0.8027, 0.1009, 0.0713], ["Si", 0.9006, 0.802, 0.0723], ["Si", 0.9981, 0.4967, 0.0717], ["C", 0.1499, 0.0402, 0.0342], ["C", 0.4507, 0.1509, 0.0353], ["C", 0.3487, 0.4473, 0.0346], ["C", 0.6486, 0.5548, 0.036], ["C", 0.5487, 0.8509, 0.0368], ["C", 0.8546, 0.9515, 0.0337], ["C", 0.7455, 0.2533, 0.0369], ["C", 0.0419, 0.3416, 0.0323], ["C", 0.9492, 0.6501, 0.0374], ["C", 0.251, 0.7454, 0.0362], ["Si", 0.012, 0.9729, 0.9959], ["Si", 0.3022, 0.0941, 0.0009], ["Si", 0.2003, 0.3869, 0.9996], ["Si", 0.4983, 0.5047, 0.0004], ["Si", 0.4002, 0.7998, 0.0015], ["Si", 0.6959, 0.9062, 0.0024], ["Si", 0.6005, 0.2, 0.0], ["Si", 0.8757, 0.3169, 0.9985], ["Si", 0.7946, 0.6222, 0.0024], ["Si", 0.1042, 0.6841, 0.0029], ["N", 0.2508, 0.7718, 0.4658], ["Si", 0.768, 0.5622, 0.576], ["N", 0.6912, 0.2467, 0.8248], ["N", 0.9634, 0.1651, 0.8653], ["O", 0.0685, 0.076, 0.6195], ["N", 0.4295, 0.4384, 0.6351], ["O", 0.1488, 0.7732, 0.7408], ["O", 0.6505, 0.5507, 0.4547], ["N", 0.151, 0.2511, 0.5298], ["O", 0.6063, 0.5187, 0.5665], ["O", 0.7899, 0.8406, 0.6853], ["N", 0.4419, 0.397, 0.8341], ["N", 0.9773, 0.0691, 0.7039], ["Si", 0.1034, 0.2846, 0.8638], ["O", 0.415, 0.9266, 0.6371], ["Si", 0.9612, 0.0002, 0.8452], ["O", 0.2362, 0.0369, 0.6871], ["O", 0.9999, 0.0831, 0.9567], ["Si", 0.3094, 0.2679, 0.5525], ["N", 0.8989, 0.4673, 0.5408], ["N", 0.3556, 0.0324, 0.4811], ["Si", 0.0123, 0.497, 0.9342], ["O", 0.3511, 0.946, 0.9761], ["O", 0.5499, 0.8483, 0.4529], ["Si", 0.2675, 0.8987, 0.5089], ["Si", 0.105, 0.1168, 0.6692], ["Si", 0.4949, 0.0382, 0.5188], ["O", 0.6775, 0.4469, 0.8877], ["O", 0.1496, 0.2265, 0.7611], ["N", 0.7762, 0.5697, 0.7149], ["O", 0.1893, 0.2927, 0.6714], ["Si", 0.718, 0.9133, 0.7955], ["Si", 0.8095, 0.997, 0.7036], ["O", 0.6969, 0.3472, 0.6562], ["Si", 0.762, 0.6072, 0.7698], ["N", 0.8283, 0.9688, 0.4579], ["O", 0.1171, 0.5246, 0.622], ["Si", 0.0458, 0.9373, 0.5902], ["O", 0.1047, 0.7102, 0.8189], ["Si", 0.4497, 0.5079, 0.5836], ["N", 0.0877, 0.4899, 0.7357], ["Si", 0.0159, 0.5816, 0.8364], ["N", 0.5404, 0.6864, 0.6777], ["Si", 0.9465, 0.1932, 0.9194], ["O", 0.617, 0.8108, 0.5957], ["N", 0.1185, 0.9528, 0.5382], ["Si", 0.015, 0.1201, 0.7575], ["Si", 0.7442, 0.8626, 0.5645], ["N", 0.0841, 0.4212, 0.8268], ["Si", 0.9917, 0.3337, 0.5171], ["N", 0.0509, 0.9104, 0.8807], ["Si", 0.4112, 0.5978, 0.6607], ["O", 0.3548, 0.4504, 0.4556], ["O", 0.2995, 0.8905, 0.7995], ["Si", 0.7414, 0.2102, 0.7744], ["O", 0.7744, 0.2668, 0.4493], ["O", 0.6406, 0.047, 0.9772], ["O", 0.3359, 0.5983, 0.7729], ["N", 0.1388, 0.5363, 0.9721], ["Si", 0.7077, 0.3888, 0.9358], ["O", 0.1195, 0.8055, 0.6138], ["N", 0.042, 0.3661, 0.4609], ["N", 0.81, 0.7078, 0.5454], ["Si", 0.1447, 0.8467, 0.7894], ["Si", 0.0768, 0.1007, 0.5111], ["N", 0.3624, 0.6667, 0.5999], ["Si", 0.1699, 0.6568, 0.595], ["N", 0.0355, 0.9847, 0.7932], ["O", 0.4504, 0.6535, 0.9758], ["N", 0.9512, 0.6566, 0.4648], ["N", 0.0022, 0.6211, 0.8945], ["O", 0.6041, 0.1394, 0.4779], ["Si", 0.353, 0.2876, 0.6469], ["N", 0.7889, 0.5914, 0.6316], ["O", 0.878, 0.5658, 0.8068], ["Si", 0.3662, 0.235, 0.8276], ["O", 0.7634, 0.7715, 0.7725], ["Si", 0.0509, 0.3641, 0.7727], ["N", 0.0502, 0.8134, 0.968], ["N", 0.6703, 0.9916, 0.534], ["N", 0.9119, 0.1697, 0.5172], ["N", 0.2498, 0.2042, 0.8641], ["Si", 0.7107, 0.6926, 0.6759], ["Si", 0.4, 0.0155, 0.682], ["Si", 0.1154, 0.4598, 0.6758], ["O", 0.4496, 0.1857, 0.5413], ["N", 0.4047, 0.8953, 0.5454], ["Si", 0.4536, 0.5206, 0.797], ["O", 0.3505, 0.4311, 0.5493], ["Si", 0.2064, 0.6176, 0.7373], ["O", 0.4527, 0.9466, 0.7268], ["Si", 0.4499, 0.8311, 0.5951], ["O", 0.745, 0.7632, 0.9756], ["N", 0.8435, 0.4889, 0.9661], ["Si", 0.7691, 0.084, 0.4978], ["Si", 0.0311, 0.7865, 0.9125], ["O", 0.1057, 0.6538, 0.5443], ["O", 0.2941, 0.2198, 0.6031], ["N", 0.4602, 0.1827, 0.6742], ["Si", 0.6271, 0.3937, 0.8373], ["O", 0.2553, 0.2411, 0.9765], ["N", 0.8064, 0.2471, 0.9479], ["Si", 0.628, 0.2252, 0.6847], ["O", 0.6491, 0.2772, 0.7345], ["O", 0.8021, 0.9443, 0.8405], ["Si", 0.9505, 0.6305, 0.5215], ["N", 0.4292, 0.1434, 0.7889], ["O", 0.8796, 0.928, 0.5884], ["Si", 0.4302, 0.9776, 0.7805], ["O", 0.5568, 0.8992, 0.8057], ["N", 0.2616, 0.5754, 0.6869], ["O", 0.9587, 0.3919, 0.6691], ["N", 0.7576, 0.0357, 0.7573], ["N", 0.5666, 0.362, 0.9698], ["N", 0.111, 0.0562, 0.4574], ["N", 0.6226, 0.5378, 0.798], ["Si", 0.8096, 0.4627, 0.6704], ["N", 0.9098, 0.2595, 0.7682], ["O", 0.7114, 0.087, 0.6718], ["N", 0.0465, 0.3407, 0.9162]]}, "structure_after_r2scan": {"lattice_angstrom": [[8.708, 4.354, 0.0], [-4.354, 8.708, 0.0], [0.0, 0.0, 30.407]], "sites_fractional": [["Si", 0.9814, 0.0018, 0.4264], ["Si", 0.2772, 0.0796, 0.4339], ["Si", 0.2044, 0.4037, 0.4323], ["Si", 0.503, 0.5018, 0.4297], ["Si", 0.3997, 0.8041, 0.4298], ["Si", 0.695, 0.8995, 0.4267], ["Si", 0.632, 0.2048, 0.4281], ["Si", 0.9178, 0.3124, 0.4246], ["Si", 0.8026, 0.6032, 0.4314], ["Si", 0.1038, 0.7072, 0.4344], ["C", 0.2527, 0.2465, 0.3981], ["C", 0.3453, 0.9491, 0.393], ["C", 0.4497, 0.6508, 0.3948], ["C", 0.553, 0.3479, 0.396], ["C", 0.6489, 0.0518, 0.3918], ["C", 0.7523, 0.7496, 0.3941], ["C", 0.8548, 0.4597, 0.3926], ["C", 0.9497, 0.1544, 0.3907], ["C", 0.046, 0.849, 0.3947], ["C", 0.1538, 0.5552, 0.3964], ["Si", 0.1036, 0.1994, 0.3581], ["Si", 0.1971, 0.8988, 0.358], ["Si", 0.3006, 0.6009, 0.3589], ["Si", 0.4003, 0.2974, 0.3599], ["Si", 0.4961, 0.0017, 0.3579], ["Si", 0.6001, 0.7001, 0.3586], ["Si", 0.7035, 0.4021, 0.3582], ["Si", 0.8002, 0.1014, 0.3563], ["Si", 0.9004, 0.7985, 0.358], ["Si", 0.005, 0.5053, 0.3583], ["C", 0.15, 0.05, 0.3222], ["C", 0.45, 0.15, 0.3222], ["C", 0.35, 0.45, 0.3222], ["C", 0.65, 0.55, 0.3222], ["C", 0.55, 0.85, 0.3222], ["C", 0.85, 0.95, 0.3222], ["C", 0.75, 0.25, 0.3222], ["C", 0.05, 0.35, 0.3222], ["C", 0.95, 0.65, 0.3222], ["C", 0.25, 0.75, 0.3222], ["Si", 0.0, 0.0, 0.2864], ["Si", 0.3, 0.1, 0.2864], ["Si", 0.2, 0.4, 0.2864], ["Si", 0.5, 0.5, 0.2864], ["Si", 0.4, 0.8, 0.2864], ["Si", 0.7, 0.9, 0.2864], ["Si", 0.6, 0.2, 0.2864], ["Si", 0.9, 0.3, 0.2864], ["Si", 0.8, 0.6, 0.2864], ["Si", 0.1, 0.7, 0.2864], ["C", 0.25, 0.25, 0.2506], ["C", 0.35, 0.95, 0.2506], ["C", 0.45, 0.65, 0.2506], ["C", 0.55, 0.35, 0.2506], ["C", 0.65, 0.05, 0.2506], ["C", 0.75, 0.75, 0.2506], ["C", 0.85, 0.45, 0.2506], ["C", 0.95, 0.15, 0.2506], ["C", 0.05, 0.85, 0.2506], ["C", 0.15, 0.55, 0.2506], ["Si", 0.1, 0.2, 0.2148], ["Si", 0.2, 0.9, 0.2148], ["Si", 0.3, 0.6, 0.2148], ["Si", 0.4, 0.3, 0.2148], ["Si", 0.5, 1.0, 0.2148], ["Si", 0.6, 0.7, 0.2148], ["Si", 0.7, 0.4, 0.2148], ["Si", 0.8, 0.1, 0.2148], ["Si", 0.9, 0.8, 0.2148], ["Si", 1.0, 0.5, 0.2148], ["C", 0.15, 0.05, 0.179], ["C", 0.45, 0.15, 0.179], ["C", 0.35, 0.45, 0.179], ["C", 0.65, 0.55, 0.179], ["C", 0.55, 0.85, 0.179], ["C", 0.85, 0.95, 0.179], ["C", 0.75, 0.25, 0.179], ["C", 0.05, 0.35, 0.179], ["C", 0.95, 0.65, 0.179], ["C", 0.25, 0.75, 0.179], ["Si", 0.0, 0.0, 0.1432], ["Si", 0.3, 0.1, 0.1432], ["Si", 0.2, 0.4, 0.1432], ["Si", 0.5, 0.5, 0.1432], ["Si", 0.4, 0.8, 0.1432], ["Si", 0.7, 0.9, 0.1432], ["Si", 0.6, 0.2, 0.1432], ["Si", 0.9, 0.3, 0.1432], ["Si", 0.8, 0.6, 0.1432], ["Si", 0.1, 0.7, 0.1432], ["C", 0.25, 0.25, 0.1074], ["C", 0.35, 0.95, 0.1074], ["C", 0.45, 0.65, 0.1074], ["C", 0.55, 0.35, 0.1074], ["C", 0.65, 0.05, 0.1074], ["C", 0.75, 0.75, 0.1074], ["C", 0.85, 0.45, 0.1074], ["C", 0.95, 0.15, 0.1074], ["C", 0.05, 0.85, 0.1074], ["C", 0.15, 0.55, 0.1074], ["Si", 0.0969, 0.1936, 0.0699], ["Si", 0.2008, 0.8966, 0.0718], ["Si", 0.3014, 0.5967, 0.0717], ["Si", 0.4004, 0.2989, 0.0711], ["Si", 0.5002, 0.0013, 0.0717], ["Si", 0.5991, 0.7017, 0.0723], ["Si", 0.6985, 0.4027, 0.0721], ["Si", 0.8029, 0.1008, 0.071], ["Si", 0.9008, 0.8013, 0.0721], ["Si", 0.9979, 0.4966, 0.0714], ["C", 0.1502, 0.0402, 0.0343], ["C", 0.4517, 0.1506, 0.0351], ["C", 0.3497, 0.4472, 0.0347], ["C", 0.6494, 0.5543, 0.0359], ["C", 0.5492, 0.8506, 0.0368], ["C", 0.8551, 0.9507, 0.0339], ["C", 0.7468, 0.253, 0.0366], ["C", 0.0425, 0.3417, 0.0324], ["C", 0.9491, 0.6496, 0.0376], ["C", 0.2514, 0.7454, 0.0364], ["Si", 0.012, 0.9725, 0.996], ["Si", 0.3027, 0.0935, 0.0008], ["Si", 0.2009, 0.3871, 0.9995], ["Si", 0.4992, 0.5048, 1.0], ["Si", 0.4005, 0.7995, 0.0015], ["Si", 0.6968, 0.9054, 0.0022], ["Si", 0.6023, 0.1999, 0.9993], ["Si", 0.8777, 0.3153, 0.9978], ["Si", 0.7956, 0.6216, 0.0022], ["Si", 0.1043, 0.6844, 0.003], ["N", 0.2541, 0.7697, 0.4649], ["Si", 0.7767, 0.5586, 0.5766], ["N", 0.7125, 0.2449, 0.8261], ["N", 0.9813, 0.1579, 0.866], ["O", 0.0824, 0.0673, 0.62], ["N", 0.4424, 0.4326, 0.6348], ["O", 0.1649, 0.7672, 0.7407], ["O", 0.6518, 0.5505, 0.4539], ["N", 0.1575, 0.2459, 0.5303], ["O", 0.6158, 0.5143, 0.566], ["O", 0.8035, 0.8358, 0.6855], ["N", 0.4572, 0.39, 0.8325], ["N", 0.994, 0.0614, 0.7047], ["Si", 0.1191, 0.2798, 0.8657], ["O", 0.4278, 0.9215, 0.6375], ["Si", 0.984, 0.9934, 0.8457], ["O", 0.2523, 0.0314, 0.6877], ["O", 0.9986, 0.0825, 0.957], ["Si", 0.3171, 0.2638, 0.5531], ["N", 0.906, 0.4632, 0.5405], ["N", 0.3607, 0.0275, 0.4811], ["Si", 0.0151, 0.4965, 0.9341], ["O", 0.3515, 0.9453, 0.9765], ["O", 0.5528, 0.8467, 0.4517], ["Si", 0.2742, 0.8932, 0.5093], ["Si", 0.1202, 0.1093, 0.6698], ["Si", 0.5005, 0.0341, 0.519], ["O", 0.6817, 0.4482, 0.8876], ["O", 0.1686, 0.2202, 0.7618], ["N", 0.7907, 0.5654, 0.7151], ["O", 0.2038, 0.2855, 0.6713], ["Si", 0.7379, 0.9068, 0.7967], ["Si", 0.8256, 0.9913, 0.7049], ["O", 0.7111, 0.342, 0.6568], ["Si", 0.7781, 0.6023, 0.7702], ["N", 0.8318, 0.9667, 0.4572], ["O", 0.1309, 0.5153, 0.6214], ["Si", 0.0552, 0.9303, 0.5907], ["O", 0.1213, 0.7015, 0.8186], ["Si", 0.4594, 0.5031, 0.5837], ["N", 0.1041, 0.4814, 0.7361], ["Si", 0.031, 0.5748, 0.8364], ["N", 0.5533, 0.6811, 0.6774], ["Si", 0.9496, 0.1924, 0.9188], ["O", 0.6258, 0.8048, 0.5951], ["N", 0.1253, 0.9473, 0.5382], ["Si", 0.0345, 0.1134, 0.7582], ["Si", 0.7526, 0.8582, 0.5646], ["N", 0.1011, 0.4147, 0.8279], ["Si", 0.9988, 0.3295, 0.5173], ["N", 0.0783, 0.9047, 0.8805], ["Si", 0.4245, 0.5909, 0.6612], ["O", 0.357, 0.4502, 0.4547], ["O", 0.3198, 0.8772, 0.8], ["Si", 0.7601, 0.2052, 0.7757], ["O", 0.7756, 0.2685, 0.4492], ["O", 0.6435, 0.0463, 0.9773], ["O", 0.3526, 0.5906, 0.7713], ["N", 0.1399, 0.5368, 0.9726], ["Si", 0.7103, 0.3887, 0.9353], ["O", 0.1263, 0.7962, 0.6134], ["N", 0.0468, 0.3644, 0.4608], ["N", 0.8187, 0.7038, 0.5456], ["Si", 0.1639, 0.8384, 0.7896], ["Si", 0.0832, 0.0953, 0.5116], ["N", 0.3722, 0.6616, 0.5992], ["Si", 0.1805, 0.6485, 0.5947], ["N", 0.0564, 0.9776, 0.7936], ["O", 0.4497, 0.6537, 0.976], ["N", 0.954, 0.6539, 0.4645], ["N", 0.0101, 0.6195, 0.8942], ["O", 0.61, 0.1346, 0.4779], ["Si", 0.3679, 0.2807, 0.6473], ["N", 0.8006, 0.5865, 0.632], ["O", 0.8941, 0.558, 0.8066], ["Si", 0.3811, 0.2272, 0.8296], ["O", 0.7824, 0.7662, 0.7727], ["Si", 0.0688, 0.3567, 0.7736], ["N", 0.0504, 0.8135, 0.9683], ["N", 0.6768, 0.9863, 0.5338], ["N", 0.9183, 0.1659, 0.5163], ["N", 0.2677, 0.2042, 0.8677], ["Si", 0.7238, 0.6878, 0.6766], ["Si", 0.4161, 0.0096, 0.683], ["Si", 0.1297, 0.4524, 0.6759], ["O", 0.4569, 0.1831, 0.5402], ["N", 0.4121, 0.8912, 0.5455], ["Si", 0.4696, 0.5149, 0.7962], ["O", 0.3589, 0.4265, 0.5495], ["Si", 0.2207, 0.611, 0.737], ["O", 0.4693, 0.9411, 0.7278], ["Si", 0.4589, 0.8254, 0.5954], ["O", 0.7448, 0.7624, 0.9759], ["N", 0.8456, 0.4882, 0.9658], ["Si", 0.7745, 0.0797, 0.498], ["Si", 0.043, 0.7846, 0.9125], ["O", 0.1148, 0.6467, 0.5437], ["O", 0.3078, 0.213, 0.6034], ["N", 0.4767, 0.1766, 0.6744], ["Si", 0.6413, 0.3898, 0.8367], ["O", 0.2561, 0.2406, 0.977], ["N", 0.8079, 0.2469, 0.9469], ["Si", 0.6444, 0.2198, 0.6856], ["O", 0.6661, 0.2704, 0.7357], ["O", 0.8257, 0.9335, 0.8415], ["Si", 0.958, 0.626, 0.5215], ["N", 0.4442, 0.1339, 0.7916], ["O", 0.8886, 0.9254, 0.5877], ["Si", 0.4488, 0.9691, 0.782], ["O", 0.5768, 0.8926, 0.8071], ["N", 0.2733, 0.5702, 0.6863], ["O", 0.9725, 0.3867, 0.6694], ["N", 0.775, 0.0298, 0.7586], ["N", 0.5696, 0.363, 0.9697], ["N", 0.1156, 0.0535, 0.4574], ["N", 0.6379, 0.534, 0.7979], ["Si", 0.8237, 0.458, 0.6708], ["N", 0.9286, 0.2517, 0.769], ["O", 0.729, 0.0823, 0.6728], ["N", 0.0503, 0.3393, 0.917]]}, "definitions": "The barrier for holes is the channel's valence edge less the insulator's, and that for electrons is the insulator's conduction edge less the channel's. By our own rule, the glass's valence edge passes over one filled level for every 20 anions, which in oxides usually puts it 0.2 to 0.7 eV under the highest, and with nitrogen can put it further. Its conduction edge passes over up to as many empty levels that are spread over fewer than ten atoms.", "run_times": ["r²SCAN and HSE06 on the channel's crystal in our DFT code (8 atoms): 9 s on 16 vCPUs (AMD EPYC).", "melt, quench and vibrations of the glass with PET-MAD, 6 runs (125 atoms): 1,807 to 3,124 s each on 4 vCPUs (AMD EPYC).", "r²SCAN relaxation of the glass in our DFT code, 5 runs (125 atoms): 89 to 434 s each on 16 vCPUs (AMD EPYC).", "levels of the glass in our DFT code, once with HSE06 and twice with dielectric-dependent PBE0, 5 runs (125 atoms): 281 to 481 s each on 16 vCPUs (AMD EPYC, Intel Xeon).", "r²SCAN relaxation of the glass in our DFT code, with no result: 279 s on 16 vCPUs (AMD EPYC).", "melt and quench of the insulator on the channel with PET-MAD, 10 runs (250 atoms): 589 to 2,887 s each on 16 vCPUs (AMD EPYC, Intel Xeon).", "r²SCAN relaxation of the stack in our DFT code, 10 runs (250 atoms): 67 to 218 s each on 16 vCPUs (AMD EPYC, Intel Xeon)."]}